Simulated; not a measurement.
{"formula": "YSiO2N", "space_group": "Cmcm", "property": "band gap", "method": {"name": "HSE06, without phonons or spin–orbit coupling, but for the values that name the coupling", "program": "dft"}, "structure": {"cell": {"a": 12.176, "b": 6.983, "c": 9.139}, "sites": [["Y", "4a", 0, 0, 0], ["Y", "8e", 0.3253, 0, 0], ["Si", "4c", 0, 0.4146, 0.25], ["Si", "8g", 0.1228, 0.7866, 0.25], ["O", "8f", 0, 0.3027, 0.0913], ["O", "16h", 0.1801, 0.155, 0.5945], ["N", "4c", 0, 0.9009, 0.25], ["N", "8g", 0.1186, 0.5437, 0.25]], "relaxed_in": "r²SCAN", "starting_structure": "a calculated one from the Open Quantum Materials Database"}, "values": {"band_gap_eV": 5.57, "gap_type": "direct", "valence_top_at": "Γ", "conduction_bottom_at": "Γ", "least_direct_gap_eV": 5.57, "band_gap_with_spin_orbit_eV": 5.57}, "ground_state": {"method": "r²SCAN", "program": "dft", "energy_above_hull_meV_per_atom": 3, "band_gap_eV": 4.6, "magnetic_order": "none"}, "notes_on_the_results": {"notes": ["Spin–orbit coupling doesn't change the gap in r²SCAN on this structure, and so is taken not to change HSE06's."], "on_the_method": {"known_error": "In our tests on crystals other than halides to which it gave 4 to 6 eV, HSE06 missed 14 measured band gaps by 0.4 eV on average, nearly always too narrow, and 28 edges of absorption by as much, either way."}}, "run_times": {"this_property": ["HSE06 single point with band energies (30 atoms, 18 k-points, bands at 4 k-points): 27 s on 16 vCPUs (AMD EPYC).", "r²SCAN+SOC single point with band energies (30 atoms, 32 k-points, with a search for the band edges over many further k-points): 21 s on 16 vCPUs (AMD EPYC).", "Together these used 13 vCPU-minutes.", "Of these, the runs added for a study of the band edges with spin–orbit coupling (methods run: r²SCAN+SOC) used 5.6 vCPU-minutes.", "A calculation may also rest on runs that weren't added for it."]}}